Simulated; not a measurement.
{"formula": "BaRhGe", "space_group": "P4/nmm", "property": "Bader charges", "method": {"name": "r²SCAN+rVV10, with Bader's analysis of the density", "program": "our DFT code", "known_error": "In our tests on over 100 crystals, our DFT code's and VASP's mean charges of an element differed by 0.01 e in the median, and by about 0.3 e at most, in perchlorates, where our DFT code's match a calculation with all the electrons."}, "notes": ["A Bader charge is not an oxidation state: in a salt it's usually smaller, and in an alloy it also counts how the atoms share the space.", "Our own script averages the atoms' charges, and gives any maximum of the density on a bond between two like atoms of a non-metal or metalloid to those atoms.", "Electrons between the atoms, as in an electride, count as an atom's unless the density has a maximum there.", "The remaining notes are on the crystal's structure and ground state.", "r²SCAN+rVV10 can give a metal moments that are too large, or that the real one lacks, and can choose the wrong order."], "caution": "The crystal's structure or ground state is in some doubt; see the notes after the results.", "values": {"mean_charges_e": {"Ba": 0.99, "Rh": -0.6, "Ge": -0.39}, "mean_basin_volumes_Å3": {"Ba": 39.3, "Rh": 19.3, "Ge": 26.1}}, "structure": {"origin_choice": 2, "cell": {"a": 4.183, "c": 9.678}, "sites": [["Ba", "2c", 0.25, 0.25, 0.2942], ["Rh", "2a", 0.75, 0.25, 0], ["Ge", "2c", 0.25, 0.25, 0.8684]], "relaxed_in": "r²SCAN+rVV10", "starting_structure": "a calculated one from the Open Quantum Materials Database"}, "ground_state": {"method": "r²SCAN+rVV10", "program": "our DFT code", "energy_above_hull_meV_per_atom": 0, "magnetic_order": "ferromagnetic", "kind_of_order_is_decided_in_this_method": false}, "notes_on_the_results": {"notes": ["The remaining notes are on the crystal's structure and ground state.", "The magnetic order is undecided, since a rougher run with opposed spins, which are slight within the atomic spheres, ended near or below parallel spins and wasn't followed up."]}, "run_times": {"this_property": ["Our DFT code, r²SCAN+rVV10 single point with Bader charges (6 atoms, 576 k-points, spin-polarised): 1.8 min on 4 vCPUs (AMD EPYC)."]}}